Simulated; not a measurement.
{"formula": "AlCmO3", "space_group": "R-3c", "property": "magnetocrystalline anisotropy and orbital moments", "method": {"name": "r²SCAN with spin–orbit coupling, in the projected form, self-consistently", "program": "dft", "known_error": "On insulators with first-row d³ or high-spin d⁵ ions in our tests, it missed the measured anisotropy by up to 0.35 meV per magnetic atom. On eight of those in the DFT code, second variation missed by up to 0.13 meV, which was half of that crystal's measured value, and gave the wrong sign for one with a tiny anisotropy. r²SCAN has no unique form for spins that can tilt. On 60 random magnets with small cells, in the DFT code but with older PAW data and coarser k-meshes, the spin–orbit part in its multicollinear form, which we trust less, differed from the projected form's by a median of 21%, and had the other sign for 6."}, "notes": ["In the calculated order, spins are opposed in all of the Cm–Cm pairs at 3.75 Å and in none at 5.28 Å. The real crystal's pattern can be another.", "The anisotropy is for 0 K, and includes the dipolar energy.", "The remaining notes are on the crystal's structure and ground state.", "Nearly all the compounds of Cm from which the hull is built are copies of like elements' compounds, so a missing competing phase is likelier than usual.", "The gap in r²SCAN is typically 20 to 30% too narrow, by our tests.", "With spin–orbit coupling a gap in r²SCAN is usually too narrow, so it needn't be nearer the real one than the gap without.", "r²SCAN can choose the wrong magnetic order, or give one to a crystal that really has none."], "values": {"anisotropy_constant_MJ_per_m3": 1.13, "anisotropy_energy_meV_per_magnetic_atom": 0.37, "easy_axis": "c", "direction_is_clear_of_the_known_error": false}, "structure": {"cell": {"a": 5.333, "c": 12.881}, "sites": [["Al", "6b", 0, 0, 0], ["Cm", "6a", 0, 0, 0.25], ["O", "18e", 0.4444, 0, 0.25]], "relaxed_in": "r²SCAN", "starting_structure": "a guess, made by putting other elements into another crystal's structure, with its cell estimated from like compounds, by learned potentials and a fit to DFT's volumes"}, "ground_state": {"method": "r²SCAN", "program": "dft", "energy_above_hull_meV_per_atom": 0, "magnetic_order": "antiferromagnetic"}, "notes_on_the_results": {"notes": ["The anisotropy is from self-consistent runs with spin–orbit coupling, which is too strong in a 5f shell for second variation. In r²SCAN, without the coupling, the spin moments within atomic spheres are Cm ±6.45 μB. Without spin–orbit coupling, and on a rough k-mesh, the gap is about 4.0 eV. With the coupling, the narrowest in the self-consistent runs is 3.44 eV.", "The easy axis comes out as c. Spins at right angles to it, along a, cost 0.373 meV per magnetic atom more, so K = 1.13 MJ/m³. K is less than semilocal functionals can miss by for half-filled f shells, so which direction is easier isn't settled.", "The half-filled 5f shell's orbital moment isn't found here, so no magnetisation, anisotropy field or hardness is given. None of our tests had such a shell.", "The dipolar part is summed over the spin density of the run without spin–orbit coupling. It leaves out each atom's field on itself, taking an atom to be all the points that lie nearest to it. With touching spheres as the atoms, it would be +0.002 meV per magnetic atom, in place of −0.001.", "In its projected form, r²SCAN sees the spin density only along the direction that is being tested, so a tilt of the spins away from that direction has no exchange field.", "The finest k-mesh has 343 points, with a smearing of 0.05 eV. The directions are compared by their free energies at that smearing. The PAW data and the cutoff, of 594 eV, are the defaults of the DFT code."]}, "run_times": {"this_property": ["r²SCAN single point (10 atoms, 108 k-points, spin-polarised): 7 s on 8 vCPUs (Intel Xeon).", "NumPy and SciPy, dipolar sum over the spin density: 4 s on 8 vCPUs (Intel Xeon).", "r²SCAN single point with force-theorem magnetic anisotropy, continued from the converged state (10 atoms, 108 k-points, spin-polarised): 21 s on 8 vCPUs (Intel Xeon).", "r²SCAN+SOC single point, 4 runs (10 atoms, non-collinear): from 14 s (108 k-points) to 92 s (7×7×7 k-mesh) on 8 vCPUs (Intel Xeon), summing to 2.9 min.", "Together these used 27 vCPU-minutes."]}}